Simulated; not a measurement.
{"formula": "Sr3Co2TeO9", "space_group": "C2/m", "property": "a calculation that gave no result", "of": {"calculation": "the spins' linear response", "settings": {"transition": "Néel", "functional": "r2SCAN"}}, "method": {"name": "the spins' linear response, for the crystal as relaxed in r²SCAN+U (U = 2.3 eV on Co)", "program": "dft"}, "notes": ["The remaining notes are on the crystal's structure and ground state.", "In our tests on oxides, the gap in r²SCAN with a U missed measured ones by 0.5 eV on average, and was about as often too wide as too narrow.", "r²SCAN+U can choose the wrong magnetic order, or give one to a crystal that really has none.", "With a U, an order of the d orbitals can distort a crystal far more than it really does."], "caution": "The crystal's structure or ground state is in some doubt; see the notes after the results.", "structure": {"cell": {"a": 17.494, "b": 7.916, "c": 5.525, "beta": 107.9}, "sites": [["Sr", "4g", 0, 0.2351, 0], ["Sr", "8j", 0.1604, 0.2414, 0.6555], ["Co", "2c", 0, 0, 0.5], ["Co", "2d", 0, 0.5, 0.5], ["Co", "4i", 0.163, 0, 0.1598], ["Te", "4i", 0.3325, 0, 0.8378], ["O", "4h", 0, 0.2634, 0.5], ["O", "4i", 0.0745, 0, 0.8265], ["O", "4i", 0.094, 0, 0.344], ["O", "4i", 0.2382, 0, 0.9496], ["O", "4i", 0.2651, 0, 0.4903], ["O", "4i", 0.3976, 0, 0.1865], ["O", "4i", 0.4269, 0, 0.7339], ["O", "8j", 0.1686, 0.2582, 0.1605]], "relaxed_in": "r²SCAN+U (U = 2.3 eV on Co)", "starting_structure": "a calculated one from the Alexandria database"}, "notes_on_the_results": {"notes": ["The calculation in r²SCAN gave no ordering temperature. The response leaves out the U with which the crystal was relaxed. The response couldn't be completed, as happens where a moment dies on the finer mesh or the state is unstable, so there are no values.", "The remaining notes are on the crystal's structure and ground state.", "The crystal's relaxation began in space group Immm with 30 atoms in the primitive cell, and didn't keep that symmetry.", "The pattern of the opposed spins is in doubt, since the order that was lowest in rougher runs seems to lack a change of structure by which the ground state gained.", "Against the structure on which the magnetic orders were first compared, the lowest one's relaxation strains the crystal by up to 1.3% and shifts atoms by up to 0.36 Å."]}, "run_times": {"this_calculation": ["r²SCAN single point (60 atoms, 30 k-points, spin-polarised, light settings): 73 s on 16 vCPUs (AMD EPYC).", "r²SCAN single point with exchange couplings, stopped by an error (60 atoms, 36 k-points, spin-polarised): 18 min on 32 vCPUs (AMD EPYC).", "Together these used 10 vCPU-hours."], "relaxation_and_ground_state": ["The learned potential PET-OMat, first guess at the structure, which DFT may not use (30 atoms): 12 s on 4 vCPUs (AMD EPYC).", "r²SCAN+U single point, 2 runs (30 atoms, 24 k-points, spin-polarised): 87 s to 7.8 min each on 4 vCPUs (AMD EPYC).", "r²SCAN+U single point, 5 runs (spin-polarised, light settings): from 39 s (30 atoms, 48 k-points) to 13 min (60 atoms, 36 k-points) on 16 vCPUs (AMD EPYC), summing to 26 min.", "r²SCAN+U single point (60 atoms, 72 k-points, spin-polarised): 16 min on 32 vCPUs (Intel Xeon).", "r²SCAN+U search for the lowest filling of the orbitals, 3 runs (30 atoms, 9 k-points, spin-polarised, light settings): 13 to 25 min each on 4 vCPUs (AMD EPYC), summing to 51 min.", "r²SCAN+U search for the lowest filling of the orbitals (60 atoms, 6 k-points, spin-polarised, light settings): 48 s on 16 vCPUs (AMD EPYC).", "r²SCAN+U single point, 13 runs (30 atoms): from 17 s (48 k-points, light settings) to 48 s (24 k-points, spin-polarised) on 4 vCPUs (AMD EPYC), summing to 7.7 min.", "r²SCAN+U single point, 54 runs (spin-polarised): from 10 s (30 atoms, 48 k-points, light settings) to 82 s (60 atoms, 30 k-points, light settings) on 16 vCPUs, summing to 26 min.", "r²SCAN+U relaxation, 11 runs: from 21 s (30 atoms, 48 k-points, 7 steps) to 2.9 min (60 atoms, 30 k-points, spin-polarised, 11 steps) on 16 vCPUs (AMD EPYC), summing to 14 min.", "r²SCAN+U relaxation, with its SCF unconverged (60 atoms, 30 k-points, spin-polarised): 6.8 min on 16 vCPUs (AMD EPYC).", "r²SCAN+U relaxation (60 atoms, 30 k-points, spin-polarised, 8 steps): 39 min on 32 vCPUs (AMD EPYC).", "r²SCAN+U single point with band energies, 4 runs (60 atoms, spin-polarised): from 40 s (15 k-points, bands at 12 k-points) to 2.3 min (72 k-points, bands at 51 k-points) on 16 vCPUs (AMD EPYC), summing to 6.4 min.", "r²SCAN+U+SOC single point with band energies (60 atoms, 15 k-points, bands at 12 k-points): 2.6 min on 16 vCPUs (AMD EPYC).", "Together these used 56 vCPU-hours."]}}